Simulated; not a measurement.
{"formula": "SrV2SiO8", "space_group": "P-3", "property": "refractive index and optical absorption", "method": {"name": "r²SCAN by independent particles, moved to HSE06's gap, without excitons, local fields, phonons or spin–orbit coupling", "program": "dft", "known_error": "In our tests on 54 crystals with direct gaps over 1.2 eV, it missed the refractive index measured below the gap by 3% on average, while Abbe numbers were about a quarter too high, and absorption near the edge was often only half the measured."}, "notes": ["The onsets share the error of HSE06's gap. In our tests on 35 oxides of early transition metals to which it gave over 4 eV, HSE06's gap was always wider than the measured one, mostly an edge of absorption, by 1.0 eV on average.", "The remaining notes are on the crystal's structure and ground state.", "In our tests on thirteen oxides of pentavalent V, the gap in r²SCAN was from 13% narrower than the measured one to 30% wider, and more often wider."], "values": {"refractive_index_at_long_wavelengths": 1.96, "electronic_permittivity": 3.85, "refractive_index_at_589_nm": 2.01, "refractive_index_at_589_nm_by_polarisation": {"across c": 2.0, "along c": 2.05}, "birefringence_at_long_wavelengths": 0.048, "birefringence_at_589_nm": 0.047, "abbe_number": 26, "onset_of_direct_absorption_at_1_per_μm_eV": 4.91, "onset_above_band_gap_eV": 0.19, "onset_of_direct_absorption_at_10_per_μm_eV": 5.06, "direct_absorption_at_589_nm_per_μm": 0, "efficiency_of_an_ideal_solar_cell_0.5_μm_thick_by_direct_absorption_percent": 0.0}, "structure": {"cell": {"a": 5.228, "c": 6.648}, "sites": [["Sr", "1a", 0, 0, 0], ["V", "2d", "1/3", "2/3", 0.2662], ["Si", "1b", 0, 0, 0.5], ["O", "2d", "1/3", "2/3", 0.019], ["O", "6g", 0.1029, 0.3061, 0.3401]], "relaxed_in": "r²SCAN", "starting_structure": "a calculated one from the Alexandria database"}, "ground_state": {"method": "r²SCAN", "program": "dft", "energy_above_hull_meV_per_atom": 50, "magnetic_order": "none"}, "notes_on_the_results": {"notes": ["Every transition is moved up by 1.20 eV, which makes the least direct gap 4.81 eV, as in HSE06. The band gap in HSE06 is 4.72 eV, and without phonons nothing is absorbed between the two.", "The transition across r²SCAN's least direct gap, at Γ, is forbidden or nearly so: its Kane energy 2|p|²/m is under 0.01 eV. The first transition at that point whose mean Kane energy is 1 eV or more lies 0.60 eV higher.", "The polarisations' onsets lie close together: their spread, from where one reaches 1 per μm to where all do, is 0.03 eV.", "Up to 12 eV, the mean ε₂, smoothed by 0.1 eV, has 6 peaks, of which the lowest in energy and the most prominent are 4.7 at 5.3 eV, 5.5 at 6.7 eV, 4.1 at 8.8 eV and 3.7 at 10.0 eV."]}, "run_times": {"this_property": ["HSE06 single point with band energies (12 atoms, 36 k-points, bands at 6 k-points): 12 s on 16 vCPUs (AMD EPYC).", "r²SCAN single point with independent-particle optics (12 atoms, 135 k-points, 94 bands, k·p interpolation between the k-points): 33 s on 4 vCPUs (AMD EPYC).", "r²SCAN single point with independent-particle optics (12 atoms, 135 k-points, 1 k-point for the optics, 36 empty bands): 11 s on 4 vCPUs (AMD EPYC).", "Together these used 6.1 vCPU-minutes."]}}